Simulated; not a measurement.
{"formula": "VPd2Pt", "space_group": "P2_1/m", "property": "magnetic ground state among collinear orders", "method": {"name": "r²SCAN", "program": "dft", "known_error": "On metals of V to Ni other than oxides and halides in our tests, it told rightly whether a magnet has a net moment or is an antiferromagnet in 82 of 96, made strong magnets' net moments 14% too large on average, and gave moments to 13 of 22 that have no magnetic order. Its competing phases and elements may have used any of our builds. Put on one zero, their energies agreed within 0.13 meV per atom in nine of ten, but about one magnetic run in fifty ended in another state."}, "notes": ["The moments are spins alone, and a site's is that within a sphere whose radius is about 0.4 of its atom's shortest bond.", "A label such as Pd1 counts that element's sites, in the structure's order.", "The values with spin–orbit coupling rest on a further run, with no atom moved and the spins started along c. All the others leave it out.", "Plain r²SCAN's moments in the antiferromagnetic metals that we tested were about right where the measured ones are large, but 1 to 2 μB too high where those are about 2 μB or less. Plain r²SCAN also gives moments, small or large, to many metals that have no magnetic order."], "caution": "Some of these results are doubtful; see the notes after them.", "structure": {"cell": {"a": 5.275, "b": 4.25, "c": 5.423, "beta": 103.9}, "sites": [["V", "2e", 0.1285, 0.25, 0.2781], ["Pd", "2e", 0.6353, 0.25, 0.4164], ["Pd", "2e", 0.6553, 0.25, 0.9123], ["Pt", "2e", 0.1292, 0.25, 0.7774]], "relaxed_in": "r²SCAN", "starting_structure": "a calculated one from the Alexandria database"}, "values": {"magnetic_order": "antiferromagnetic", "kind_of_order_is_decided_in_this_method": true, "net_moment_μB_per_formula_unit": 0.0, "site_moments_μB": {"V": [1.21, -1.21], "Pd1": [0.04, -0.04], "Pt": [0.06, -0.06]}, "with_spin_orbit": {"sizes_of_spin_moments_μB": {"V": 1.18}}, "without_it_on_the_same_k_points": {"sizes_of_spin_moments_μB": {"V": 1.21}}, "list_of_orders": [{"order": "the ground state's order (spins opposed in all of the V–V pairs at 3.65 Å, all at 3.72 Å, all at 4.59 Å and none at 5.27 Å)", "energy_meV_per_magnetic_atom": -53}, {"order": "spins opposed in all of the V–V pairs at 3.65 Å, all at 3.72 Å, none at 4.59 Å and all at 5.27 Å", "energy_meV_per_magnetic_atom": -38}, {"order": "spins opposed in half of the V–V pairs at 3.65 Å, half at 3.72 Å, half at 4.59 Å and none at 5.27 Å", "energy_meV_per_magnetic_atom": -32}, {"order": "spins opposed in half of the V–V pairs at 3.65 Å, half at 3.72 Å, half at 4.59 Å and all at 5.27 Å", "energy_meV_per_magnetic_atom": -26}, {"order": "parallel spins (0.8 μB on V)", "energy_meV_per_magnetic_atom": 0}]}, "ground_state": {"method": "r²SCAN", "program": "dft", "energy_above_hull_meV_per_atom": 50}, "notes_on_the_results": {"notes": ["By their coarse meshes of k-points, the list's energies can be several meV off.", "Spins are opposed in all of the V–V pairs at 3.67 Å and in all at 3.70 Å. The spins form alternating (001) layers, 2.3 to 2.9 Å apart.", "This is the lowest state found from 13 collinear starts. The list's distances and energies, per V, are from rougher runs with fewer k-points, on the structure relaxed from parallel spins. With the two compared states relaxed and with the full k-points, this state lies 56 meV per V below parallel spins. The list leaves out further states, from −13.8 up."]}}